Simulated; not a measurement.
{"formula": "FeNi3", "space_group": "Pmmn", "property": "relaxed structure and formation energy", "method": {"name": "r²SCAN", "program": "dft", "known_error": "On magnetic metals in our tests, it missed measured formation enthalpies by 0.08 eV per atom and volumes by 2% on average. Its competing phases and elements may have used one too. Put on one zero, their energies agreed within 0.13 meV per atom in nine of ten, but about one magnetic run in fifty ended in another state."}, "notes": ["A learned potential took the relaxation's first steps, and DFT finished it. No distortion of lower symmetry was looked for, except any that an order of spins or orbitals brings, so the crystal may be unstable against one.", "The hull is built from a list of measured and predicted phases of these elements, in the same method. Most of those were relaxed by a learned potential and then loosely by DFT, which in a few left the potential's cell as it was.", "In our tests the cohesive energies of 22 transition metals missed by 0.4 eV per atom on average, and a compound carries its elements' errors in proportion.", "The states at the Fermi level are averaged over about 0.1 eV.", "A label such as Ni1 counts that element's sites, in the structure's order.", "The formation energy is relative to ferromagnetic bcc Fe and ferromagnetic fcc Ni.", "The relaxed crystal is itself among the listed phases, one from the Materials Project.", "r²SCAN puts the magnetic metals Cr, Fe and Co too low in energy beside many of their compounds, so one that has been made can seem unstable, most of all where that element is among its competing phases. In our tests, the formation energies of CoSb, Co₂P, Zr₂Co, HfCo₂, FeGe, FeSi and Cr₃Si lay about 0.1 to 0.2 eV per atom above measured ones, but those of Pt's alloys with Cr or Fe (CrPt₃, FePt, FePt₃ and Fe₃Pt) lay about as far below.", "r²SCAN can give a metal moments that are too large, or that the real one lacks, and can choose the wrong order."], "values": {"formation_energy_eV_per_atom": -0.093, "energy_above_hull_meV_per_atom": 37, "cohesive_energy_eV_per_atom": 4.75, "band_gap_eV": 0.0, "states_at_fermi_level_per_eV_per_atom": 0.71, "unenhanced_sommerfeld_coefficient_mJ_per_K2_per_mol_of_atoms": 1.68, "density_g_per_cm3": 8.89, "volume_Å3_per_atom": 10.83, "magnetic_order": "ferromagnetic", "kind_of_order_is_decided_in_this_method": true, "net_moment_μB_per_formula_unit": 5.12, "dimensions_of_bonding": 3, "is_polar": false, "nearest_neighbours_Å": {"Ni–Ni": 2.46, "Fe–Ni": 2.48}, "neighbours": {"Fe": "12 Ni (8 at 2.48 and 4 at 2.49 Å) [anticuboctahedron]", "Ni1": "8 Ni (4 at 2.46, 2 at 2.48 and 2 at 2.52 Å) and 4 Fe at 2.49 Å [anticuboctahedron]", "Ni2": "8 Ni at 2.46 to 2.53 Å and 4 Fe at 2.48 Å [anticuboctahedron]"}, "shortest_distances_of_other_pairs_Å": {"Fe–Fe": 3.52}, "lowest_mixture_of_other_formulas": [{"formula": "Fe3Ni7", "space_group": "C2/m", "share_of_atoms": 0.625, "formation_energy_eV_per_atom": -0.11, "structure_is_from": "Alexandria"}, {"formula": "FeNi5", "space_group": "Cmmm", "share_of_atoms": 0.375, "formation_energy_eV_per_atom": -0.085, "structure_is_from": "Alexandria"}], "energy_above_that_mixture_meV_per_atom": 8}, "measured": ["Measured on Ni3Fe (Cu3Au type, Pm-3m): saturation moment per atom 1.2 μB (ordered, approximate).", "Measured on Ni3Fe (Pm-3m): saturation moment per atom 1.183 μB (magnetic induction).", "Measured on Ni3Fe (Cu3Au type, Pm-3m): saturation moment per atom 1.2 μB (0 K, ordered state).", "Measured on FeNi3 (Pm-3m): volume 11.14 Å³/atom (diffraction)."], "structure": {"origin_choice": 2, "cell": {"a": 4.033, "b": 4.986, "c": 4.31}, "sites": [["Fe", "2a", 0.25, 0.25, 0.1676], ["Ni", "2b", 0.25, 0.75, 0.1732], ["Ni", "4e", 0.25, 0.0033, 0.668]], "relaxed_in": "r²SCAN", "before_relaxation": {"source": "a calculated one from the Alexandria database", "space_group": "Pmmn", "origin_choice": 2, "cell": {"a": 4.063, "b": 5.014, "c": 4.356}, "sites": [["Fe", "2a", 0.25, 0.25, 0.1662], ["Ni", "2b", 0.25, 0.75, 0.1702], ["Ni", "4e", 0.25, 0.0017, 0.6674]]}}, "notes_on_the_results": {"notes": ["The crystal lies 37 meV per atom above another structure of this formula, a measured one (COD 9013941) in space group Pm-3m. That structure has a formation energy of −0.130 eV per atom and 10.8 Å³ per atom, and is listed with 4 atoms in its primitive cell. On its own mesh of k-points, that structure's gap is zero in r²SCAN."]}, "run_times": {"relaxation_and_ground_state": ["The learned potential PET-OMat, first guess at the structure, which DFT may not use (8 atoms): 9 s on 4 vCPUs (AMD EPYC).", "r²SCAN single point, 8 runs (8 atoms): from 6 s (96 k-points, spin-polarised) to 20 s (640 k-points, spin-polarised, light settings) on 4 vCPUs (AMD EPYC), summing to 1.8 min.", "r²SCAN single point, 11 runs (spin-polarised): from 8 s (16 atoms, 252 k-points, light settings) to 52 s (32 atoms, 160 k-points, light settings) on 16 vCPUs (AMD EPYC), summing to 3.1 min.", "r²SCAN relaxation, 4 runs (spin-polarised): from 11 s (8 atoms, 420 k-points, 5 steps) to 31 s (16 atoms, 224 k-points, 6 steps) on 16 vCPUs (AMD EPYC), summing to 76 s.", "r²SCAN single point (8 atoms, 504 k-points, spin-polarised, light settings): 66 s on 4 vCPUs (AMD EPYC).", "r²SCAN single point with band energies (8 atoms, 1,008 k-points, bands at 420 k-points, spin-polarised): 22 s on 16 vCPUs (AMD EPYC).", "Together these used 88 vCPU-minutes."]}}